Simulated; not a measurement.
{"case": "Co in place of Ti at the interface of C49-TiSi₂(010) on Si₀.₅Ge₀.₅(001)", "method": "The results below are calculated by density functional theory, and not measured. Each follows the name of its functional. The learned potential PET-MAD relaxed 249 starting structures. From its lowest and undistorted sites, r²SCAN in our DFT code (PAW, 500 eV, Gaussian smearing of 0.1 eV) relaxed 25 to 0.02 eV/Å on a shifted 3×3 k-mesh, and gave the listed sites' values on 5×5. The slab has a dipole correction. Its two ends are held, at the distance that PET-MAD's relaxation or else the clean cell gave, unless r²SCAN's stress across it was over 0.3 GPa and so reset that. HSE06, also in our DFT code, ran on the whole cell at r²SCAN's structures. Its value is its difference from r²SCAN on 3×3, added to r²SCAN's. Taking that on 2×2 instead moves the energies and shifts that are given by up to 0.02 eV. For 3 of HSE06's sites our DFT code warned that a state with a gap or unpaired electrons might lie lower, which wasn't pursued. Band edges are the bulk crystal's in the same functional, placed in the cell by the potential at its atoms. For the lower density, only each region's lowest site, and any undistorted rival of a distorted one, were relaxed again by r²SCAN in a wider cell, with spin where they had it and values on 3×3. The meshes leave a change of under about 0.03 eV between the densities unresolved. A site has spin only where a moment is given. Nothing has spin–orbit coupling.", "check_against_measurements": "This method failed its check against measurements: r²SCAN missed 14 segregation and partition energies at silicides and germanides by 0.46 eV (root mean square), against 0.28 eV for guessing zero, though nearly all of those rest on one study each and about half weren't at equilibrium. Its shifts at the lowest site missed 22 measured changes in the effective barrier, mostly at unknown densities of dopant, by 0.26 eV, against 0.29 eV for guessing no change, and had the right sign for only 11 of the 15 that were 0.1 eV or more. No measurement tested the segregation energy from the semiconductor's interior, which site is lowest, the barriers themselves, or any value in HSE06 or at the lower density.", "numerical_checks": "In 24 cases at contacts, r²SCAN single points in VASP came within 0.08 eV of our DFT code's for one segregation energy each and any shift, and a finer k-mesh moved those by up to 0.04 eV. A longer search found no lower site for that energy but for a form of Se in Si that only a dense sheet can take. A slab thinner by a fifth moved four dopants' energies at one contact by up to 0.07 eV from the semiconductor's interior and 0.13 eV from the metal's.", "limits": "This is one ordered interface at 0 K, with one dopant atom in each cell. It has no steps, dislocations, vacancies, clusters or second phases, which can dominate a real sample, and nothing tests whether so much of the dopant would dissolve.", "interface": "Calculated figures here are r²SCAN's, unless another method is named. C49-TiSi₂ (space group Cmcm, with a = 3.53, b = 13.52 and c = 3.57 Å before straining) is laid with its (010) face on Si₀.₅Ge₀.₅(001), and its [1 0 1] direction along the semiconductor's [2 1 0]. The semiconductor has r²SCAN's own lattice, and the contact is strained to fit it, by −1.0% both along that direction and across it, with a shear strain of 0.5%. That leaves it under a mean compression of 2.8 GPa, which a relaxed film lacks. That stress raises a dopant's energy inside the contact by about 0.09 eV for each 5 Å³ that it adds, and does the opposite for one that shrinks the crystal. This orientation was picked because it fits a small cell, and needn't be the one in which a real film grows. The SiGe is an ordered stand-in for the random alloy, in which every atom has two Si and two Ge neighbours. The Si₀.₅Ge₀.₅ ends in a plane of 2 Si and 2 Ge, with 1 bond between those atoms. The next plane has 5 Si, and the one over it 5 Ti. The bonds from the semiconductor to the contact, up to 1.2 times the sum of the covalent radii, are 3 Ge–Si of 2.45 to 2.68 Å, 2 Si–Si of 2.37 to 2.39 Å, 2 Si–Ti of 2.64 to 2.83 Å and 2 Ge–Ti of 2.68 to 2.81 Å. The slab has 29 Å of the semiconductor under 17 Å of the contact. The contact's far face is held on the strained crystal's sites, and is bare. Hydrogen closes every bond of the semiconductor's far face. The learned potential PET-MAD searched over where each crystal ends and how the two lie, with single atoms of Ti and Si added or removed, and r²SCAN relaxed 10 of its lowest structures. The lowest of those was taken. Short anneals with that potential then found no lower arrangement of the same atoms, and in r²SCAN another is only 0.16 eV higher. The search may have missed a lower structure, and kept only abrupt ones, so any mixing or further reaction of the two crystals is left out. The structure wasn't compared with a measured one.", "definitions": "The segregation energy is that of the cell with Co on the lowest site found at the interface, less that with it on the lowest found in one side's interior, both in place of Ti. It is negative where the dopant prefers the interface, which reaches from about 3.0 Å under the boundary to 4.6 Å over it. The boundary is the height at which Si₀.₅Ge₀.₅, below, meets C49-TiSi₂. The energies in sites count from that lowest site at the interface. Every cell is neutral and has one dopant, so in an interior too the dopants form a sheet. Its carriers can pass to the other side, 1 to 2 nm away, so that reference isn't a bulk crystal's at a set Fermi level. The shift is the doped cell's barrier for electrons less the clean cell's, from the electrostatic potential at the deep atoms of each side, so that it includes any band bending in the first 1 to 2 nm. The barrier for holes changes by as much the other way. A barrier lies between the Fermi level and a band edge of bulk Si₀.₅Ge₀.₅, and is negative where the Fermi level is in that band. Co was also tried in place of Ge or Si or as an interstitial, with DFT only where the potential put that near the lowest. Sites that replace different atoms are compared at the chemical potentials that the crystals Si, Ge and TiSi₂ set.", "warnings": ["Some of these results are doubtful; see the notes after them."], "dopant_density_in_1e14_per_cm2": 1.62, "segregation_energy_eV": {"from the interior of C49-TiSi₂": {"r2SCAN": -1.7, "HSE06": -1.65}}, "electron_barrier_shift_eV": {"r2SCAN": -0.03, "HSE06": -0.03}, "lowest_site_at_the_interface": {"relaxed_in": "r2SCAN", "place": "the second atomic layer of C49-TiSi₂", "sort": "in place of Ti", "height_over_the_boundary_A": 2.2, "neighbours": "8 Si at 2.30 to 2.70 Å", "replaces_atom": 109, "moved_off_that_site_A": 0.5}, "barriers_eV": {"r2SCAN": {"clean": {"for electrons": 0.39, "for holes": 0.2}, "doped": {"for electrons": 0.36, "for holes": 0.23}}, "HSE06": {"clean": {"for electrons": 0.53, "for holes": 0.4}, "doped": {"for electrons": 0.5, "for holes": 0.43}}}, "at_a_lower_density_in_r2SCAN": {"dopant_density_in_1e14_per_cm2": 0.81, "segregation_energy_eV": {"from the interior of C49-TiSi₂": -1.56}, "electron_barrier_shift_eV": 0.02, "neighbours_at_the_interface": "7 Si at 2.28 to 2.42 Å"}, "over_all_sorts_of_site_in_r2SCAN": {"lowest_sort": {"at the interface": "in place of Ti", "inside Si₀.₅Ge₀.₅": "in place of Ge", "inside C49-TiSi₂": "as an interstitial"}, "segregation_energy_eV": {"from the interior of Si₀.₅Ge₀.₅": -2.31, "from the interior of C49-TiSi₂": -0.63}, "electron_barrier_shift_eV": -0.03}, "sites": [{"relaxed_in": "r2SCAN", "place": "the interior of Si₀.₅Ge₀.₅", "sort": "in place of Ge", "height_over_the_boundary_A": -16.2, "neighbours": "2 Si at 2.27 Å and 2 Ge at 2.32 Å", "replaces_atom": 46, "moment_muB": {"r2SCAN": 1.1}, "counts_as_the_interface": false, "energy_eV": {"r2SCAN": 2.31}, "raises_the_upper_ends_levels_against_the_lowers_by_eV": {"r2SCAN": -0.22}}, {"relaxed_in": "r2SCAN", "place": "the interior of Si₀.₅Ge₀.₅", "sort": "in place of Si", "height_over_the_boundary_A": -14.8, "neighbours": "2 Si at 2.27 Å and 2 Ge at 2.32 Å", "replaces_atom": 47, "moment_muB": {"r2SCAN": 1.1}, "counts_as_the_interface": false, "energy_eV": {"r2SCAN": 2.34}, "raises_the_upper_ends_levels_against_the_lowers_by_eV": {"r2SCAN": -0.17}}, {"relaxed_in": "r2SCAN", "place": "the second atomic layer of C49-TiSi₂", "sort": "in place of Ti", "height_over_the_boundary_A": 2.0, "neighbours": "8 Si at 2.29 to 2.51 Å and 2 Ti at 3.16 to 3.31 Å", "replaces_atom": 103, "moved_off_that_site_A": 0.5, "largest_move_of_another_atom_A": 0.8, "counts_as_the_interface": true, "energy_eV": {"r2SCAN": 0.09}, "electron_barrier_shift_eV": {"r2SCAN": 0.02}}, {"relaxed_in": "r2SCAN", "place": "the second atomic layer of C49-TiSi₂", "sort": "in place of Ti", "height_over_the_boundary_A": 2.0, "neighbours": "8 Si at 2.29 to 2.51 Å and 2 Ti at 3.15 to 3.32 Å", "replaces_atom": 121, "moved_off_that_site_A": 0.5, "largest_move_of_another_atom_A": 0.7, "counts_as_the_interface": true, "energy_eV": {"r2SCAN": 0.05, "HSE06": 0.11}, "electron_barrier_shift_eV": {"r2SCAN": 0.03, "HSE06": 0.06}}, {"relaxed_in": "r2SCAN", "place": "the second atomic layer of C49-TiSi₂", "sort": "in place of Ti", "height_over_the_boundary_A": 2.2, "neighbours": "8 Si at 2.30 to 2.70 Å", "replaces_atom": 109, "moved_off_that_site_A": 0.5, "counts_as_the_interface": true, "energy_eV": {"r2SCAN": 0.0, "HSE06": 0.0}, "electron_barrier_shift_eV": {"r2SCAN": -0.03, "HSE06": -0.03}}, {"relaxed_in": "r2SCAN", "place": "the second atomic layer of C49-TiSi₂", "sort": "in place of Ti", "height_over_the_boundary_A": 2.3, "neighbours": "8 Si at 2.27 to 2.48 Å", "replaces_atom": 97, "moved_off_that_site_A": 0.8, "counts_as_the_interface": true, "energy_eV": {"r2SCAN": 0.17}, "electron_barrier_shift_eV": {"r2SCAN": 0.3}}, {"relaxed_in": "r2SCAN", "place": "the interior of C49-TiSi₂", "sort": "in place of Ti", "height_over_the_boundary_A": 8.9, "neighbours": "8 Si at 2.27 to 2.71 Å", "replaces_atom": 129, "moved_off_that_site_A": 0.5, "counts_as_the_interface": false, "energy_eV": {"r2SCAN": 1.7, "HSE06": 1.65}}, {"relaxed_in": "r2SCAN", "place": "the interior of C49-TiSi₂", "sort": "as an interstitial", "height_over_the_boundary_A": 9.7, "neighbours": "5 Si at 2.11 Å and 5 Ti at 2.79 to 2.82 Å", "counts_as_the_interface": false, "energy_eV": {"r2SCAN": 0.63}}, {"relaxed_in": "r2SCAN", "place": "the interior of C49-TiSi₂", "sort": "as an interstitial", "height_over_the_boundary_A": 11.2, "neighbours": "5 Si at 2.11 to 2.13 Å and 5 Ti at 2.78 to 2.82 Å", "counts_as_the_interface": false, "energy_eV": {"r2SCAN": 0.63}}], "change_in_an_electrons_potential_energy": {"about": "In r²SCAN, with the dopant on that lowest site: the median over the other atoms in slices of 4 Å, against the deep atoms of Si₀.₅Ge₀.₅.", "height_over_the_boundary_A": [-29, -26, -22, -18, -13, -10, -6, -2, 2, 7, 10, 14, 17], "eV": [0.0, 0.0, 0.0, 0.0, 0.0, 0.0, -0.01, 0.02, -0.06, 0.02, 0.03, 0.03, 0.03]}, "structures": {"about": "Cartesian positions in Å, both relaxed in r²SCAN. The doped one has the lowest site at the interface, and began from PET-MAD's relaxed structure. Atoms count from 1.", "cell": [[5.5488, 5.5488, 0.0], [-5.5488, 5.5488, 0.0], [0.0, 0.0, 61.5649]], "boundary_z": 37.86, "held_atoms": [1, 2, 3, 5, 17, 18, 19, 21, 33, 34, 35, 36, 37, 38, 39, 40, 141, 143, 144, 149, 151, 152, 157, 159, 160, 165, 167, 168, 173, 175, 176], "clean": ["Si -1.582 3.877 7.877", "Ge 1.146 6.705 7.832", "Si -0.002 8.294 9.186", "Si -1.340 6.912 10.558", "Ge -2.709 5.556 9.133", "Ge -4.159 4.162 10.533", "Si -0.030 11.051 11.935", "Si -1.361 9.669 13.323", "Ge -2.748 8.291 11.929", "Ge 1.350 1.354 13.316", "Si -0.029 2.739 14.712", "Si 4.187 6.904 16.099", "Ge 2.804 5.519 14.704", "Ge 1.355 4.133 16.095", "Si -0.030 5.520 17.485", "Ge -2.745 2.747 17.486", "Si -1.583 9.426 7.876", "Ge 1.146 1.156 7.832", "Si -0.001 2.745 9.186", "Si -1.340 1.363 10.557", "Ge 2.839 5.557 9.132", "Ge 1.390 4.162 10.533", "Si -0.029 5.502 11.935", "Si -1.361 4.120 13.323", "Ge 2.800 8.291 11.928", "Ge 1.351 6.903 13.316", "Si -0.029 8.288 14.711", "Si -1.362 6.904 16.097", "Ge -2.745 5.518 14.704", "Ge 1.355 9.681 16.096", "Si -0.030 11.068 17.487", "Ge -2.745 8.295 17.484", "H -2.648 2.873 7.648", "H -1.130 4.266 6.517", "H 0.110 5.599 7.601", "H 1.552 7.171 6.435", "H -2.649 8.422 7.647", "H -1.129 9.815 6.517", "H -5.438 5.599 7.603", "H 1.552 1.621 6.434", "Si -1.361 4.136 18.875", "Ge 1.353 6.910 18.874", "Si -0.031 8.298 20.265", "Si -1.362 6.913 21.655", "Ge -2.745 5.525 20.263", "Ge 1.354 9.689 21.651", "Si 5.518 5.531 23.037", "Si -1.360 9.697 24.429", "Ge -2.746 8.302 23.046", "Ge 1.349 1.367 24.432", "Si -0.033 2.757 25.822", "Si -1.364 1.373 27.217", "Ge 2.805 5.535 25.821", "Ge 1.354 4.148 27.205", "Si -0.034 5.550 28.578", "Ge -2.742 2.758 28.618", "Si -1.362 9.683 18.875", "Ge 1.354 1.362 18.874", "Si -0.029 2.751 20.263", "Si -1.362 1.365 21.648", "Ge 2.802 5.523 20.263", "Ge 1.354 4.139 21.656", "Si -0.031 5.529 23.046", "Si -1.365 4.140 24.431", "Ge -2.745 2.753 23.038", "Ge 1.356 6.920 24.431", "Si -0.026 8.314 25.817", "Si -1.363 6.923 27.187", "Ge -2.753 5.525 25.819", "Ge 1.352 9.695 27.227", "Si 5.511 5.539 28.615", "Ge -2.743 8.301 28.581", "Si -1.349 4.174 29.978", "Ge 1.338 6.918 29.994", "Si -0.038 8.316 31.386", "Si -1.367 6.929 32.778", "Ge -2.742 5.541 31.379", "Ge 1.355 9.706 32.771", "Si -0.046 0.081 34.066", "Si 4.239 4.278 35.501", "Ge -2.695 8.297 34.242", "Ge 1.319 1.363 35.595", "Si 0.000 2.793 37.016", "Ge 2.780 5.544 36.977", "Si -1.378 9.682 29.986", "Ge 1.362 1.386 29.989", "Si -0.005 2.806 31.364", "Si -1.366 1.388 32.647", "Ge 2.767 5.500 31.374", "Ge 1.348 4.147 32.866", "Si -0.097 5.554 34.225", "Si -1.397 4.051 35.541", "Ge 2.817 8.243 34.088", "Ge 1.342 6.957 35.579", "Si 0.414 8.819 36.805", "Ge -3.251 5.007 36.818", "Ti 1.372 9.676 39.329", "Ti -0.823 8.578 43.480", "Si 1.387 9.680 44.101", "Si -0.865 8.562 38.808", "Si 0.834 8.005 41.447", "Si -0.272 10.240 41.442", "Ti -3.046 7.458 39.523", "Ti 0.282 0.792 43.486", "Si -3.049 7.454 44.080", "Si 0.173 0.846 38.847", "Si -3.610 5.803 41.442", "Si 0.833 2.465 41.477", "Ti -0.785 3.019 39.524", "Ti 2.491 7.469 43.488", "Si -0.835 3.016 44.086", "Si 2.590 7.430 38.870", "Si 4.160 6.902 41.475", "Si -2.504 3.566 41.447", "Ti 3.556 5.240 39.526", "Ti 1.388 4.129 43.513", "Si 3.609 5.245 44.085", "Si 1.386 4.123 38.400", "Si 3.037 3.569 41.476", "Si 1.943 5.793 41.482", "Ti 0.274 6.353 39.535", "Ti -1.952 5.231 43.478", "Si 0.273 6.354 44.080", "Si -1.919 5.229 38.910", "Si -0.261 4.691 41.480", "Si -1.388 6.906 41.473", "Ti -3.608 5.793 46.298", "Si -0.280 10.235 45.687", "Ti 3.052 3.575 46.294", "Si 0.834 2.462 45.677", "Ti -0.277 4.685 46.294", "Si -2.495 3.575 45.687", "Ti 4.161 6.905 46.295", "Si 1.940 5.799 45.677", "Ti 0.832 8.016 46.297", "Si -1.388 6.904 45.679", "Ti -0.278 10.235 50.282", "Si -3.607 5.796 50.946", "Si 1.387 9.679 48.298", "Si 0.278 0.801 48.299", "Ti -3.052 7.461 53.073", "Si 0.277 0.802 52.583", "Si -3.607 5.796 55.065", "Si 0.832 2.467 55.065", "Ti 0.832 2.466 50.280", "Si 3.051 3.576 50.946", "Si -3.052 7.460 48.296", "Si 1.387 4.131 48.296", "Ti 3.606 5.241 53.073", "Si 1.387 4.131 52.585", "Si 3.051 3.577 55.065", "Si 1.942 5.796 55.065", "Ti -2.498 3.576 50.282", "Si -0.278 4.686 50.946", "Si -0.832 3.021 48.296", "Si -1.941 5.240 48.298", "Ti 0.277 6.351 53.073", "Si -1.943 5.241 52.583", "Si -0.278 4.686 55.065", "Si -1.388 6.906 55.065", "Ti 1.942 5.795 50.280", "Si 4.161 6.905 50.946", "Si 3.606 5.241 48.296", "Si 2.496 7.460 48.298", "Ti -0.833 3.022 53.073", "Si 2.496 7.461 52.583", "Si 4.161 6.906 55.065", "Si -2.498 3.576 55.065", "Ti -1.388 6.905 50.281", "Si 0.832 8.015 50.946", "Si 0.277 6.350 48.295", "Si -0.834 8.570 48.298", "Ti 1.387 9.680 53.073", "Si -0.833 8.570 52.583", "Si 0.832 8.016 55.065", "Si -0.278 10.235 55.065"], "doped": ["Si -1.582 3.877 7.829", "Ge 1.146 6.705 7.784", "Si -0.002 8.294 9.138", "Si -1.323 6.898 10.511", "Ge -2.709 5.556 9.085", "Ge -4.142 4.148 10.485", "Si -0.001 11.040 11.888", "Si -1.319 9.650 13.278", "Ge -2.720 8.281 11.883", "Ge 1.393 1.333 13.270", "Si 0.023 2.720 14.667", "Si 4.254 6.875 16.056", "Ge 2.857 5.501 14.660", "Ge 1.422 4.102 16.050", "Si 0.047 5.491 17.441", "Ge -2.669 2.720 17.443", "Si -1.583 9.426 7.829", "Ge 1.146 1.156 7.784", "Si -0.001 2.745 9.138", "Si -1.323 1.350 10.510", "Ge 2.839 5.557 9.084", "Ge 1.407 4.149 10.485", "Si -0.001 5.492 11.889", "Si -1.319 4.101 13.278", "Ge 2.829 8.281 11.883", "Ge 1.393 6.882 13.271", "Si 0.023 8.269 14.667", "Si -1.295 6.876 16.054", "Ge -2.693 5.500 14.660", "Ge 1.422 9.652 16.052", "Si 0.047 11.040 17.444", "Ge -2.669 8.269 17.442", "H -2.648 2.873 7.600", "H -1.130 4.266 6.469", "H 0.110 5.599 7.553", "H 1.552 7.171 6.387", "H -2.649 8.422 7.599", "H -1.129 9.815 6.469", "H -5.438 5.599 7.555", "H 1.552 1.621 6.387", "Si -1.270 4.098 18.833", "Ge 1.444 6.871 18.831", "Si 0.071 8.260 20.222", "Si -1.246 6.867 21.615", "Ge -2.643 5.490 20.222", "Ge 1.470 9.640 21.609", "Si 5.644 5.484 22.995", "Si -1.219 9.642 24.389", "Ge -2.619 8.258 23.005", "Ge 1.491 1.310 24.389", "Si 0.119 2.700 25.779", "Si -1.193 1.308 27.179", "Ge 2.958 5.481 25.783", "Ge 1.518 4.081 27.161", "Si 0.144 5.485 28.533", "Ge -2.562 2.698 28.572", "Si -1.271 9.645 18.834", "Ge 1.445 1.323 18.832", "Si 0.072 2.714 20.223", "Si -1.248 1.319 21.609", "Ge 2.902 5.488 20.223", "Ge 1.468 4.093 21.616", "Si 0.094 5.483 23.009", "Si -1.228 4.085 24.395", "Ge -2.621 2.709 23.000", "Ge 1.495 6.865 24.395", "Si 0.121 8.261 25.782", "Si -1.203 6.862 27.154", "Ge -2.606 5.474 25.784", "Ge 1.512 9.633 27.193", "Si 5.682 5.476 28.592", "Ge -2.577 8.241 28.550", "Si -1.158 4.104 29.935", "Ge 1.538 6.841 29.940", "Si 0.173 8.233 31.328", "Si -1.115 6.836 32.740", "Ge -2.528 5.472 31.345", "Ge 1.567 9.619 32.705", "Si 0.203 0.000 34.002", "Si 4.492 4.194 35.432", "Ge -2.435 8.234 34.149", "Ge 1.618 1.288 35.473", "Si 0.253 2.678 36.837", "Ge 3.106 5.443 36.970", "Si -1.200 9.608 29.961", "Ge 1.548 1.317 29.969", "Si 0.175 2.739 31.339", "Si -1.172 1.316 32.635", "Ge 2.953 5.435 31.353", "Ge 1.534 4.072 32.845", "Si 0.114 5.468 34.259", "Si -1.263 3.967 35.544", "Ge 2.982 8.162 34.067", "Ge 1.591 6.854 35.621", "Si 0.563 8.704 36.822", "Ge -3.125 4.906 36.863", "Ti 1.251 9.767 39.350", "Ti -0.871 8.596 43.472", "Si 1.343 9.690 44.099", "Si -0.899 8.563 38.749", "Si 0.780 8.042 41.427", "Si -0.357 10.256 41.397", "Ti -3.111 7.429 39.524", "Ti 0.231 0.807 43.470", "Si -3.091 7.470 44.085", "Si -0.273 1.214 38.602", "Si -3.684 5.822 41.427", "Si 0.795 2.483 41.504", "Co -0.838 3.102 40.013", "Ti 2.448 7.477 43.475", "Si -0.878 3.028 44.078", "Si 2.807 7.637 39.160", "Si 4.096 6.912 41.466", "Si -2.568 3.609 41.474", "Ti 3.364 5.139 39.477", "Ti 1.339 4.140 43.512", "Si 3.565 5.257 44.091", "Si 1.178 4.079 38.504", "Si 2.974 3.568 41.470", "Si 1.880 5.808 41.482", "Ti 0.266 6.407 39.513", "Ti -2.001 5.252 43.478", "Si 0.230 6.369 44.086", "Si -1.793 5.023 38.999", "Si -0.313 4.736 41.539", "Si -1.440 6.920 41.453", "Ti -3.638 5.804 46.296", "Si -0.317 10.247 45.686", "Ti 3.017 3.587 46.293", "Si 0.794 2.475 45.675", "Ti -0.313 4.695 46.292", "Si -2.532 3.585 45.683", "Ti 4.129 6.916 46.294", "Si 1.903 5.810 45.682", "Ti 0.800 8.026 46.293", "Si -1.424 6.920 45.682", "Ti -0.293 10.240 50.281", "Si -3.617 5.799 50.946", "Si 1.364 9.687 48.296", "Si 0.254 0.810 48.300", "Ti -3.052 7.461 53.073", "Si 0.274 0.803 52.583", "Si -3.607 5.796 55.065", "Si 0.832 2.467 55.065", "Ti 0.817 2.471 50.279", "Si 3.041 3.579 50.946", "Si -3.077 7.467 48.294", "Si 1.362 4.139 48.298", "Ti 3.606 5.241 53.073", "Si 1.383 4.132 52.584", "Si 3.051 3.577 55.065", "Si 1.942 5.796 55.065", "Ti -2.513 3.581 50.279", "Si -0.288 4.690 50.946", "Si -0.857 3.029 48.295", "Si -1.966 5.248 48.299", "Ti 0.277 6.351 53.073", "Si -1.947 5.243 52.584", "Si -0.278 4.686 55.065", "Si -1.388 6.906 55.065", "Ti 1.926 5.801 50.278", "Si 4.151 6.909 50.946", "Si 3.583 5.249 48.295", "Si 2.472 7.469 48.301", "Ti -0.833 3.022 53.073", "Si 2.493 7.462 52.583", "Si 4.161 6.906 55.065", "Si -2.498 3.576 55.065", "Ti -1.402 6.911 50.279", "Si 0.822 8.019 50.946", "Si 0.252 6.358 48.295", "Si -0.858 8.579 48.301", "Ti 1.387 9.680 53.073", "Si -0.836 8.572 52.584", "Si 0.832 8.016 55.065", "Si -0.278 10.235 55.065"]}, "notes_on_the_results": {"warnings": ["On some of the other sites r²SCAN's Fermi level reaches a band edge, which limits their shifts.", "Inside C49-TiSi₂, r²SCAN puts Co 1.06 eV lower as an interstitial, so the main value from there isn't counted from its lowest site."]}, "run_times": ["r²SCAN relaxation in our DFT code, 7 runs (176 atoms): 302 to 666 s each on 16 vCPUs (AMD EPYC).", "search of the dopant's sites with the learned potential PET-MAD (176 atoms): 816 s on 16 vCPUs (AMD EPYC).", "r²SCAN relaxation in our DFT code, 30 runs (176 to 352 atoms): 294 to 1,110 s each on 32 vCPUs (AMD EPYC).", "r²SCAN single point in our DFT code, 19 runs (2 to 177 atoms): 5 to 608 s each on 16 vCPUs (AMD EPYC).", "r²SCAN single point in our DFT code, 5 runs (176 to 352 atoms): 255 to 664 s each on 32 vCPUs (AMD EPYC).", "HSE06 single point in our DFT code, 4 runs (176 atoms): 439 to 591 s each on 60 vCPUs (AMD EPYC, Intel Xeon).", "HSE06 single point in our DFT code, 4 runs (176 atoms): 143 to 205 s each on 32 vCPUs (AMD EPYC).", "r²SCAN band edges of a bulk crystal in our DFT code, 2 runs (4 atoms): 8 to 9 s each on 16 vCPUs (AMD EPYC).", "HSE06 band edges of a bulk crystal in our DFT code (4 atoms): 20 s on 16 vCPUs (AMD EPYC)."]}